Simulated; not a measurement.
{"formula": "YScAu2Ga2", "space_group": "P-3m1", "property": "relaxed structure and formation energy", "method": {"name": "r²SCAN", "program": "our DFT code", "known_error": "On alloys and other crystals with few anions or none in our tests, it missed measured formation enthalpies by 0.05 eV per atom and volumes by 1.5% on average. Its competing phases and elements may have used any of our builds. Put on one zero, their energies agreed within 0.13 meV per atom in nine of ten, but about one magnetic run in fifty ended in another state."}, "notes": ["A learned potential took the relaxation's first steps, and DFT finished it. No distortion of lower symmetry was looked for, except any that an order of spins or orbitals brings, so the crystal may be unstable against one.", "The values with spin–orbit coupling rest on a further run, with no atom moved. All the others leave it out. In our tests on six compounds, our DFT code and VASP differed by 0.01 eV per atom on average in the coupling's effect on the formation energy.", "The hull is built from a list of measured and predicted phases of these elements, in the same method. Most of those were relaxed by a learned potential and then loosely by DFT, which in a few left the potential's cell as it was.", "In our tests the cohesive energies of 22 transition metals missed by 0.4 eV per atom on average, and a compound carries its elements' errors in proportion.", "The states at the Fermi level are averaged over about 0.1 eV.", "Our list of phases has no other structure of this formula, so none was compared."], "structure": {"cell": {"a": 4.434, "c": 6.888}, "sites": [["Y", "1a", 0, 0, 0], ["Sc", "1b", 0, 0, 0.5], ["Au", "2d", "1/3", "2/3", 0.2796], ["Ga", "2d", "1/3", "2/3", 0.7163]], "relaxed_in": "r²SCAN", "before_relaxation": {"source": "a calculated one from the Alexandria database", "space_group": "P-3m1", "cell": {"a": 4.485, "c": 6.858}, "sites": [["Y", "1a", 0, 0, 0], ["Sc", "1b", 0, 0, 0.5], ["Au", "2d", "1/3", "2/3", 0.2771], ["Ga", "2d", "1/3", "2/3", 0.7206]]}}, "values": {"formation_energy_eV_per_atom": -0.857, "energy_above_hull_meV_per_atom": 6, "cohesive_energy_eV_per_atom": 4.3, "band_gap_eV": 0.0, "states_at_fermi_level_per_eV_per_atom": 0.33, "unenhanced_sommerfeld_coefficient_mJ_per_K2_per_mol_of_atoms": 0.79, "density_g_per_cm3": 9.45, "volume_Å3_per_atom": 19.55, "magnetic_order": "none", "formation_energy_with_spin_orbit_eV_per_atom": -0.887, "band_gap_with_spin_orbit_eV": 0.0, "states_at_fermi_level_with_spin_orbit_per_eV_per_atom": 0.34, "dimensions_of_bonding": 3, "is_polar": false, "nearest_neighbours_Å": {"Au–Ga": 2.56, "Sc–Ga": 2.96, "Y–Au": 3.2}, "neighbours": {"Y": "6 Au at 3.20 Å, 6 Ga at 3.22 Å and 2 Sc at 3.44 Å", "Sc": "6 Ga at 2.96 Å, 6 Au at 2.98 Å and 2 Y at 3.44 Å", "Au": "4 Ga (3 at 2.56 and 1 at 3.01 Å), 3 Sc at 2.98 Å and 3 Y at 3.20 Å", "Ga": "4 Au (3 at 2.56 and 1 at 3.01 Å), 3 Sc at 2.96 Å and 3 Y at 3.22 Å"}, "shortest_distances_of_other_pairs_Å": {"Ga–Ga": 3.93, "Au–Au": 3.97}, "lowest_mixture_of_other_formulas": [{"formula": "ScAuGa", "space_group": "Imm2", "share_of_atoms": 0.5, "formation_energy_eV_per_atom": -0.805, "structure_is_by_analogy": true}, {"formula": "YAuGa", "space_group": "Imm2", "share_of_atoms": 0.5, "formation_energy_eV_per_atom": -0.921, "structure_is_by_analogy": true}], "energy_above_that_mixture_meV_per_atom": 6}, "notes_on_the_results": {"notes": ["The formation energy is relative to hcp Y (ferromagnetic in r²SCAN, unlike the real metal; the moments lower that metal by about 40 meV per Y atom), hcp Sc (ferromagnetic in r²SCAN, unlike the real metal; the moments lower that metal by about 40 meV per Sc atom), fcc Au and α-Ga.", "No lower state came from starting with parallel or opposed spins."]}, "run_times": {"relaxation_and_ground_state": ["The learned potential PET-MAD, first guess at the structure, which DFT may not use (6 atoms): 13 s on 4 vCPUs (AMD EPYC).", "Our DFT code, r²SCAN single point, 9 runs: from 8 s (6 atoms, 100 k-points, spin-polarised) to 22 s (12 atoms, 192 k-points, spin-polarised, light settings) on 4 vCPUs (AMD EPYC), summing to 1.9 min.", "Our DFT code, r²SCAN single point, 2 runs (12 atoms, spin-polarised, light settings): 12 s (160 k-points) and 18 s (256 k-points) on 16 vCPUs (AMD EPYC).", "Our DFT code, r²SCAN relaxation (6 atoms, 450 k-points, 5 steps): 21 s on 4 vCPUs (AMD EPYC).", "Our DFT code, r²SCAN single point with band energies (6 atoms, 450 k-points, bands at 254 k-points): 25 s on 4 vCPUs (AMD EPYC).", "Our DFT code, r²SCAN single point with density of states (6 atoms, 240 k-points, 1,920-point k-mesh for the density of states): 10 s on 4 vCPUs (AMD EPYC).", "Our DFT code, r²SCAN+SOC single point with density of states (6 atoms, 240 k-points, 1,920-point k-mesh for the density of states): 21 s on 16 vCPUs (AMD EPYC).", "Together these used 26 vCPU-minutes."]}}